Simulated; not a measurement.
{"formula": "Rb3Nb2AsSe11", "space_group": "Cc", "property": "an insulator's quasiparticle gap, with spin–orbit coupling", "method": {"name": "G₀W₀ with spin–orbit coupling, starting from the crystal as relaxed in r²SCAN+rVV10", "program": "dft", "run_in": "G₀W₀ with spin–orbit coupling", "as_run": ["G₀W₀ from r²SCAN, by the DFT code, on the structure that r²SCAN+rVV10 relaxed in the DFT code, with the screening's full dependence on frequency and without phonons. Each band edge is then moved as spin–orbit coupling moves it in r²SCAN."], "by_quantity": ["band gap, least direct gap: G₀W₀ from r²SCAN, plus r²SCAN's shift by spin–orbit coupling"], "in_general": "One step of many-body perturbation theory corrects the band edges, usually r²SCAN's. With elements beyond Ni, each then moves as spin–orbit coupling moves it in r²SCAN. Excitons and phonons are left out. On 23 heavy-atom crystals it missed measured gaps by 0.2 eV on average and 0.9 at worst, mostly too wide. Beyond those, CsF's was 0.8 too narrow. Copper's filled d levels make gaps about 1 eV too narrow, probably partly because our basis is incomplete. The DFT code calculates the quasiparticle levels, and r²SCAN's with and without the coupling. Our own scripts extrapolate the first in plane waves and k-points, interpolate them onto the crystal's denser bands, and add the coupling's effect.", "caveats": ["No parameter was fitted to measurement, but r²SCAN is G₀W₀'s usual start here because it came nearest to measured gaps in tests, which may have included this crystal."]}, "notes": ["G₀W₀ from r²SCAN, by the DFT code, on the structure that r²SCAN+rVV10 relaxed in the DFT code, with the screening's full dependence on frequency and without phonons. Each band edge is then moved as spin–orbit coupling moves it in r²SCAN."], "values": {"band_gap_by_G₀W₀_plus_r²SCAN's_shift_by_spin–orbit_coupling_in_eV": 2.29, "least_direct_gap_by_G₀W₀_plus_r²SCAN's_shift_by_spin–orbit_coupling_in_eV": 2.33, "excess_of_the_least_direct_gap_over_the_band_gap_by_G₀W₀_plus_r²SCAN's_shift_by_spin–orbit_coupling_in_eV": 0.05}, "structure": {"cell": {"a": 15.099, "b": 13.216, "c": 10.045, "beta": 99.97}, "sites": [["Rb", "4a", 0, 0.0676, 0], ["Rb", "4a", 0.1114, 0.4211, 0.7562], ["Rb", "4a", 0.2482, 0.0783, 0.6703], ["Nb", "4a", 0.1993, 0.2283, 0.2735], ["Nb", "4a", 0.3822, 0.2957, 0.0871], ["As", "4a", 0.4641, 0.1577, 0.8219], ["Se", "4a", 0.0334, 0.168, 0.6738], ["Se", "4a", 0.0882, 0.3101, 0.0775], ["Se", "4a", 0.1176, 0.343, 0.4311], ["Se", "4a", 0.1298, 0.0792, 0.3315], ["Se", "4a", 0.2028, 0.2056, 0.0145], ["Se", "4a", 0.296, 0.4635, 0.0263], ["Se", "4a", 0.3052, 0.4059, 0.2493], ["Se", "4a", 0.3307, 0.2514, 0.4792], ["Se", "4a", 0.3679, 0.1613, 0.2927], ["Se", "4a", 0.3948, 0.3198, 0.8294], ["Se", "4a", 0.3943, 0.1, 0.0102]], "relaxed_in": "r²SCAN+rVV10", "starting_structure": "a measured one from the Crystallography Open Database"}, "notes_on_the_results": {"notes": ["Band gap in G₀W₀, with spin–orbit coupling: 2.29 eV, indirect, from Γ to the zone-boundary point k = (1, 0, −0.5). The least direct gap is 2.33 eV, at a point near k = (0.67, 0, 0.42). Other k-points, in another valley or along a flat band, lie so near an edge in energy that whether the gap is direct is too close to tell. Taken at face value, the valence band is 0.04 eV lower at the zone-boundary point k = (0.5, 0.5, −0.5) than at Γ. Here k is in the reciprocal axes of the conventional cell. Without the coupling the band gap is 2.31 eV. The steps and the error that follow are of that gap.", "In r²SCAN without rVV10, G₀W₀'s two edge states lie 1.45 eV apart. With bare exact exchange in place of r²SCAN's exchange and correlation they would lie 7.3 eV apart, so screening takes back 5.0 eV. The quasiparticles' weights Z are 0.74 at the top and 0.76 at the bottom.", "Convergence: 8 k-points, with the screening and the empty bands cut off at 100 eV, give an unconverged 2.28 eV. Extrapolating the mesh, from 2 and 8 points, changes that by 0.00 eV. Extrapolating the basis, by runs with harder PAW files and cutoffs of up to 260 eV on a coarser mesh, and by a remainder that is fitted to higher cutoffs in small cells, changes it by +0.02 eV. The numerical error is about ±0.06 eV, mostly from the basis."], "on_the_method": {"caveats": ["The numerical error is about ±0.06 eV, mostly from the basis."], "uncertainty_of_the_calculation": {"band gap": "0.06 eV"}}}, "run_times": {"this_calculation": ["G₀W₀@r²SCAN quasiparticle energies with their ground state, 3 runs (34 atoms): from 36 s (1 k-point, 2,656 bands, 105 eV screening cutoff) to 50 s (1 k-point, 2,485 bands, 100 eV screening cutoff) on 16 vCPUs (AMD EPYC), summing to 2.2 min.", "G₀W₀@r²SCAN quasiparticle energies with their ground state, 3 runs (34 atoms): from 78 s (1 k-point, 4,994 bands, 165 eV screening cutoff) to 5.0 min (1 k-point, 9,641 bands, 260 eV screening cutoff) on 60 vCPUs (AMD EPYC), summing to 9.1 min.", "r²SCAN single point (34 atoms, 12 k-points): 32 s on 4 vCPUs (AMD EPYC).", "r²SCAN single point (34 atoms, 45 k-points): 43 s on 16 vCPUs (AMD EPYC).", "r²SCAN single point with band energies, 4 runs (34 atoms, 12 k-points): from 21 s (bands at 4 k-points) to 2.5 min (bands at 47 k-points) on 16 vCPUs, summing to 6.6 min.", "r²SCAN+SOC single point with band energies (34 atoms, 12 k-points, with a search for the band edges over many further k-points): 90 s on 16 vCPUs (AMD EPYC).", "r²SCAN+rVV10 single point with band energies (34 atoms, 12 k-points, bands at 4 k-points): 23 s on 16 vCPUs (Intel Xeon).", "Together these used 12 vCPU-hours."]}}